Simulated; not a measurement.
{"formula": "PuZn3As3", "space_group": "R-3", "property": "band gap", "method": {"name": "HSE06, without phonons or spin–orbit coupling", "program": "dft", "known_error": "We have no test on such magnets, and in our tests on four magnetic dioxides of actinides HSE06 missed the measured gap by 0.3 eV on average."}, "notes": ["Whether the gap is direct is judged in the zone of the magnetic cell, which is twice as large as the crystal's primitive cell and folds its bands.", "Spin–orbit coupling, which is left out, splits the 5f bands of plutonium, and may change this gap markedly.", "HSE06 with spin–orbit coupling isn't set up here for magnets.", "The remaining notes are on the crystal's structure and ground state.", "A partly filled 5f shell has several states in r²SCAN, and a calculation can end in one that is up to 0.1 eV per atom above the lowest, with another gap and another ranking of the magnetic orders.", "The ground state's band edges weren't searched for again with spin–orbit coupling, so its gap with that may be too wide. The ground state's two gaps alone don't show whether spin–orbit coupling has inverted the bands.", "r²SCAN can choose the wrong magnetic order, or give one to a crystal that really has none."], "caution": "The crystal's structure or ground state is in some doubt; see the notes after the results.", "values": {"band_gap_eV": 0.92, "gap_type": "indirect", "least_direct_gap_eV": 1.06, "band_gap_with_spin_orbit_eV": null}, "structure": {"cell": {"a": 7.161, "c": 20.614}, "sites": [["Pu", "6c", 0, 0, 0.1663], ["Zn", "18f", 0.002, 0.3361, 0.6219], ["As", "18f", 0.0012, 0.3318, 0.415]], "relaxed_in": "r²SCAN", "starting_structure": "a calculated one from the Alexandria database"}, "ground_state": {"method": "r²SCAN", "program": "dft", "energy_above_hull_meV_per_atom": 0, "band_gap_eV": 0.11, "band_gap_with_spin_orbit_eV": 0.2, "magnetic_order": "antiferromagnetic"}, "notes_on_the_results": {"notes": ["The remaining notes are on the crystal's structure and ground state.", "The ground state's moments on plutonium are the spins alone, without the orbital moments that spin–orbit coupling brings. The real moments on plutonium, and their order, may be quite different, or they may vanish.", "In its magnetic order, a distortion strains the crystal by up to 0.3% and shifts atoms by up to 0.03 Å, which is averaged out in the structure that is given."]}, "run_times": {"this_property": ["HSE06 single point with band energies, 2 runs (28 atoms, 18 k-points, bands at 9 k-points, spin-polarised): 55 min to 1.8 h each on 32 vCPUs (Intel Xeon).", "PBEsol+U single point, with its SCF unconverged (28 atoms, 4 k-points, spin-polarised): 4.2 min on 4 vCPUs (Intel Xeon).", "PBEsol+U single point (28 atoms, 4 k-points, spin-polarised): 8.2 min on 16 vCPUs (Intel Xeon).", "PBEsol+U single point (28 atoms, 4 k-points, spin-polarised): 43 s on 4 vCPUs (Intel Xeon).", "PBEsol+U search for the lowest filling of the orbitals (28 atoms, 4 k-points, spin-polarised, light settings): 6.7 min on 16 vCPUs (Intel Xeon).", "Together these used 92 vCPU-hours."]}}